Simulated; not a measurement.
{"formula": "LaRu2Al3", "space_group": "Cmcm", "property": "Bader charges", "method": {"name": "r²SCAN, with Bader's analysis of the density", "program": "our DFT code", "known_error": "In our tests on over 100 crystals, our DFT code's and VASP's mean charges of an element differed by 0.01 e in the median, and by about 0.3 e at most, in perchlorates, where our DFT code's match a calculation with all the electrons."}, "notes": ["Sites are numbered by element in the order of the structure's list, and are given only where an element's atoms differ by 0.05 e or more.", "A Bader charge is not an oxidation state: in a salt it's usually smaller, and in an alloy it also counts how the atoms share the space.", "Our own script averages the atoms' charges, and gives any maximum of the density on a bond between two like atoms of a non-metal or metalloid to those atoms.", "Electrons between the atoms, as in an electride, count as an atom's unless the density has a maximum there."], "values": {"mean_charges_e": {"La": 1.43, "Ru": -2.74, "Al": 1.35}, "charges_of_unlike_sites_e": {"Al1": 1.49, "Al2": 1.28}, "mean_basin_volumes_Å3": {"La": 23.2, "Ru": 28.8, "Al": 10.2}}, "structure": {"cell": {"a": 10.003, "b": 7.784, "c": 5.72}, "sites": [["La", "4c", 0, 0.1539, 0.25], ["Ru", "8e", 0.2969, 0, 0], ["Al", "4c", 0, 0.5521, 0.25], ["Al", "8g", 0.1932, 0.7773, 0.25]], "relaxed_in": "r²SCAN", "starting_structure": "a calculated one from the Alexandria database"}, "ground_state": {"method": "r²SCAN", "program": "our DFT code", "energy_above_hull_meV_per_atom": 88, "magnetic_order": "none"}, "run_times": {"this_property": ["Our DFT code, r²SCAN single point with Bader charges (12 atoms, 420 k-points): 20 s on 16 vCPUs (AMD EPYC)."]}}